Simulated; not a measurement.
{"formula": "Tl2MnSiSe4", "space_group": "I-42m", "property": "orbital make-up of the electronic states", "method": {"name": "r²SCAN+rVV10, with Löwdin's projections of the states", "program": "our DFT code", "known_error": "In our tests on 61 crystals, our DFT code and VASP agreed within 0.05 eV on a centre and 1 point on a share nine times in ten, but another choice of orbitals often changes a share by 10 to 60% of itself, and typically moves a centre by 0.1 eV, or by 0.3 for an early metal's d and 0.7 for a metal's p."}, "notes": ["Our DFT code projects the states on free atoms' orbitals, made orthogonal by Löwdin's method, and our own script averages over energy, so counts and shares are approximate.", "A shell's centre is the mean energy of the middle 80% of its filled states, over all its element's atoms, and its marks are the means around their 10% and 90% points. Its count includes its share of the bonds, so a formally empty shell has one too.", "The shares of the highest filled and the lowest empty state are means over any states that are degenerate with them. Those within 0.3 eV can differ, since a flatter band nearby can outweigh that state.", "The rest of the states lies in shells that aren't named, such as most elements' outer s, or in no orbital, as between the atoms. Most metals' empty p shells aren't projected on, so their neighbours' counts and shares take in part of that weight.", "These states are calculated without spin–orbit coupling, which would split Se 4p and Tl 6p.", "The remaining notes are on the crystal's structure and ground state.", "Without a U, the gap in r²SCAN+rVV10 of a compound with moments on an open d shell can be several times too narrow.", "With spin–orbit coupling a gap in r²SCAN+rVV10 is usually too narrow, so it needn't be nearer the real one than the gap without.", "r²SCAN+rVV10 can choose the wrong magnetic order, or give one to a crystal that really has none."], "caution": "The crystal's structure or ground state is in some doubt; see the notes after the results.", "structure": {"cell": {"a": 8.006, "c": 6.475}, "sites": [["Tl", "4c", 0, 0.5, 0], ["Mn", "2a", 0, 0, 0], ["Si", "2b", 0, 0, 0.5], ["Se", "8i", 0.1595, 0.1595, 0.281]], "relaxed_in": "r²SCAN+rVV10", "starting_structure": "a calculated one, made by putting other elements into a structure from the Materials Project or the Crystallography Open Database and relaxing it with the learned potential PET-OMat"}, "values": {"filled_shells": {"Tl 6s": {"electrons_per_atom": 1.8, "centre_eV": -4.48, "lower_mark_eV": -6.6, "upper_mark_eV": -1.0}, "Tl 6p": {"electrons_per_atom": 1.1, "centre_eV": null, "lower_mark_eV": null, "upper_mark_eV": -1.3}, "Mn 3d": {"electrons_per_atom": 5.3, "centre_eV": -2.67, "lower_mark_eV": -3.7, "upper_mark_eV": -0.9}, "Si 3p": {"electrons_per_atom": 2.3, "centre_eV": null, "lower_mark_eV": null, "upper_mark_eV": -2.6}, "Se 4p": {"electrons_per_atom": 4.6, "centre_eV": -2.35, "lower_mark_eV": -5.3, "upper_mark_eV": -0.6}}, "shares_within_0.3_eV_of_the_valence_band_top_percent": {"Se 4p": 70, "Mn 3d": 18, "Tl 6s": 7, "Tl 6p": 2, "the rest": 3}, "shares_within_0.3_eV_of_the_conduction_band_bottom_percent": {"Tl 6p": 71, "Se 4p": 7, "Mn 3d": 4, "Si 3p": 4, "Tl 6s": 1, "the rest": 13}, "shares_of_the_highest_filled_state_percent": {"Se 4p": 72, "Mn 3d": 20, "Tl 6s": 5, "Tl 6p": 1, "the rest": 2}, "shares_of_the_lowest_empty_state_percent": {"Tl 6p": 76, "Mn 3d": 4, "Si 3p": 4, "Se 4p": 2, "the rest": 14}}, "ground_state": {"method": "r²SCAN+rVV10", "program": "our DFT code", "energy_above_hull_meV_per_atom": 0, "magnetic_order": "antiferromagnetic"}, "notes_on_the_results": {"notes": ["Part of Tl 6p lies far down, among the s bands, which pull its lower mark down to −13.0 eV, and can pull its centre too, which comes out at −4.48 eV, so neither is given as a value.", "Part of Si 3p lies far down, among the s bands, which pull its lower mark down to −12.8 eV, and can pull its centre too, which comes out at −5.99 eV, so neither is given as a value.", "Energies are from the valence-band top, and states are counted down to −12 eV, or −17 for Tl 6s, Tl 6p, Si 3p and Se 4p. A shell may have gaps between its marks, so its centre is a mean and needn't be a level. Weight in a distant band can pull a mark far out, and the centre too.", "The remaining notes are on the crystal's structure and ground state.", "In its magnetic order, a distortion shifts atoms by up to 0.01 Å, which is averaged out in the structure that is given."]}, "run_times": {"this_property": ["Our DFT code, r²SCAN+rVV10 single point with density of states (16 atoms, 75 k-points, 486-point k-mesh for the density of states, spin-polarised): 2.8 min on 16 vCPUs (Intel Xeon)."]}}